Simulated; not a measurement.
{"formula": "YW2MoO8", "space_group": "P2/c", "property": "refractive index and optical absorption", "method": {"name": "r²SCAN+U by independent particles, moved to HSE06's gap, without excitons, local fields, phonons or spin–orbit coupling", "program": "dft", "known_error": "We have no test on magnets, and in our tests on 54 other crystals with direct gaps over 1.2 eV, it missed the refractive index measured below the gap by 3% on average."}, "notes": ["Those differ slightly, which adds to the error of any difference between the runs, and can by itself fail a check.", "In a magnet one shift for all transitions is crude, and those within an ion's own shell, which colour many such crystals, are missing. If p, d or f levels of W form a band edge, spin–orbit coupling mixes them, which can brighten a weak or forbidden transition, though not one that parity forbids.", "Spin–orbit coupling, which is left out, may change the gap and this spectrum.", "The onsets share the error of HSE06's gap. In our one test on a magnet of a 4d or 5d metal HSE06's gap was about 2 eV wider than the measured one, and in 44 magnetic insulators of 3d metals it missed by 0.7 eV on average.", "The remaining notes are on the crystal's structure and ground state.", "The gap in r²SCAN+U may be too narrow, but a U on Mo or W can also open a gap in a crystal that is really a metal.", "The magnetic orders were compared without spin–orbit coupling, which is strong on W, and can change which is lowest.", "r²SCAN+U can choose the wrong magnetic order, or give one to a crystal that really has none."], "caution": "Some of these results are doubtful; see the notes after them.", "structure": {"cell": {"a": 5.288, "b": 5.681, "c": 10.953, "beta": 116.24}, "sites": [["Y", "2e", 0, 0.1771, 0.25], ["W", "4g", 0.2418, 0.3391, 0.9959], ["Mo", "2f", 0.5, 0.834, 0.25], ["O", "4g", 0.1699, 0.3991, 0.6131], ["O", "4g", 0.2487, 0.1208, 0.1239], ["O", "4g", 0.271, 0.1363, 0.8631], ["O", "4g", 0.3282, 0.3861, 0.4073]], "relaxed_in": "r²SCAN+U (U = 3 eV on W and 2.7 eV on Mo)", "starting_structure": "a calculated one from the Materials Project"}, "values": {"refractive_index_at_long_wavelengths": 2.41, "electronic_permittivity": 5.81, "refractive_index_at_589_nm": 2.47, "refractive_index_at_589_nm_by_polarisation": {"at 49° from a": 2.35, "along b": 2.41, "at 23° from c": 2.64}, "birefringence_at_long_wavelengths": 0.108, "birefringence_at_589_nm": 0.287, "abbe_number": null, "onset_of_direct_absorption_at_1_per_μm_eV": 1.59, "onset_above_band_gap_eV": 0.03, "onset_of_direct_absorption_at_10_per_μm_eV": 2.53, "direct_absorption_at_589_nm_per_μm": 4.4, "efficiency_of_an_ideal_solar_cell_0.5_μm_thick_by_direct_absorption_percent": 29.9}, "ground_state": {"method": "r²SCAN+U", "program": "dft", "energy_above_hull_meV_per_atom": 63, "magnetic_order": "antiferromagnetic", "kind_of_order_is_decided_in_this_method": false}, "notes_on_the_results": {"notes": ["Every transition is moved down by 0.20 eV, which makes the least direct gap 1.56 eV, as in HSE06. That is also its band gap, to within 0.02 eV.", "The transition across r²SCAN+U's least direct gap is forbidden or nearly so: its Kane energy 2|p|²/m is under 0.01 eV. No transition at that point up to 3.0 eV higher has a mean Kane energy of 1 eV.", "The polarisations' onsets lie close together: their spread, from where one reaches 1 per μm to where all do, is 0.06 eV.", "Up to 9 eV, the mean ε₂, smoothed by 0.1 eV, has peaks of 1.5 at 1.9 eV, 2.2 at 3.7 eV and 5.5 at 5.6 eV.", "Light of 589 nm lies above the direct gap, so the index there is the real part of a complex one, which we haven't tested and which can change fast with the wavelength. The mean index rises by 0.0191 from 656 to 486 nm, for an Abbe number of 77.1, which doesn't count, since the crystal absorbs at or near those wavelengths.", "Sunlight (AM1.5G) offers 27.1 mA/cm² above the band gap of 1.55 eV, of which a film 500 nm thick on a mirror, with no reflection at its front, absorbs 25.9. With only the radiative loss of a perfect absorber with that gap, a film's efficiency would be 29.9%.", "HSE06 can hold up moments and open a false gap in a compound of a 4d or 5d metal that is really a metal, as many ruthenates and molybdates are.", "The remaining notes are on the crystal's structure and ground state.", "Learned potentials relaxed some other structures of this formula and put them higher, and DFT didn't calculate them, so one may still be lower.", "A U works against bonds between atoms of Mo or W, and favours moments in their place. In this crystal, atoms of Mo or W have moments, and their polyhedra share edges or faces. Not all such neighbours really bond. But if these do, their moments, their couplings and the gap may be false, and a form with shorter bonds may be more stable. An oxide may also seem much more stable than it is: of 36 with such moments, the U lowered the energy above the hull in 28, and by over 100 meV per atom in 11."]}, "run_times": {"this_property": ["HSE06 single point with band energies (48 atoms, 12 k-points, bands at 5 k-points, spin-polarised): 2.2 min on 32 vCPUs (AMD EPYC).", "PBEsol+U single point, 2 runs (48 atoms, 9 k-points, spin-polarised): 24 to 25 s each on 4 vCPUs (AMD EPYC).", "PBEsol+U search for the lowest filling of the orbitals (48 atoms, 9 k-points, spin-polarised, light settings): 1.9 min on 16 vCPUs (AMD EPYC).", "HSE06 single point with band energies (48 atoms, 12 k-points, bands at 5 k-points, spin-polarised): 11 min on 32 vCPUs (AMD EPYC).", "r²SCAN+U single point with independent-particle optics, 2 runs (48 atoms, 64 k-points, spin-polarised): 99 s (1 k-point for the optics, 146 empty bands) and 95 min (212 empty bands, k·p interpolation between the k-points) on 16 vCPUs (AMD EPYC).", "Together these used 33 vCPU-hours."]}}